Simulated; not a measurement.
{"formula": "Ti2GaB2", "space_group": "Cmmm", "property": "relaxed structure and formation energy", "method": {"name": "r²SCAN", "program": "dft", "known_error": "On alloys and other crystals with few anions or none in our tests, it missed measured formation enthalpies by 0.05 eV per atom and volumes by 1.5% on average. Its competing phases and elements may have used any of our builds. Put on one zero, their energies agreed within 0.13 meV per atom in nine of ten, but about one magnetic run in fifty ended in another state."}, "notes": ["A learned potential took the relaxation's first steps, and DFT finished it. No distortion of lower symmetry was looked for, except any that an order of spins or orbitals brings, so the crystal may be unstable against one.", "The hull is built from a list of measured and predicted phases of these elements, in the same method. Most of those were relaxed by a learned potential and then loosely by DFT, which in a few left the potential's cell as it was.", "In our tests the cohesive energies of 22 transition metals missed by 0.4 eV per atom on average, and a compound carries its elements' errors in proportion.", "The states at the Fermi level are averaged over about 0.1 eV.", "Our list of phases has no other structure of this formula, so none was compared."], "values": {"formation_energy_eV_per_atom": -0.811, "energy_above_hull_meV_per_atom": 69, "cohesive_energy_eV_per_atom": 5.73, "band_gap_eV": 0.0, "states_at_fermi_level_per_eV_per_atom": 0.32, "unenhanced_sommerfeld_coefficient_mJ_per_K2_per_mol_of_atoms": 0.76, "density_g_per_cm3": 5.56, "volume_Å3_per_atom": 11.18, "magnetic_order": "none", "dimensions_of_bonding": 3, "is_polar": false, "nearest_neighbours_Å": {"B–B": 1.74, "Ti–B": 2.33, "Ga–B": 2.36}, "neighbours": {"Ti": "6 B (2 at 2.33 and 4 at 2.38 Å), 4 Ga at 2.74 Å and 7 Ti at 2.85 to 3.32 Å", "Ga": "2 B at 2.36 Å (180° apart), 8 Ti at 2.74 Å and 2 Ga at 3.03 Å", "B": "2 B at 1.74 Å (121° apart), 6 Ti (2 at 2.33 and 4 at 2.38 Å) and 1 Ga at 2.36 Å"}, "lowest_mixture_of_other_formulas": [{"formula": "TiB2", "space_group": "P6/mmm", "share_of_atoms": 0.6, "formation_energy_eV_per_atom": -1.115, "structure_is_from": "the Materials Project"}, {"formula": "TiGa", "space_group": "P4/mmm", "share_of_atoms": 0.4, "formation_energy_eV_per_atom": -0.527, "structure_is_from": "the Materials Project"}], "energy_above_that_mixture_meV_per_atom": 69}, "structure": {"cell": {"a": 3.03, "b": 11.13, "c": 3.316}, "sites": [["Ti", "4i", 0, 0.1417, 0], ["Ga", "2c", 0.5, 0, 0.5], ["B", "4j", 0, 0.2882, 0.5]], "relaxed_in": "r²SCAN", "before_relaxation": {"source": "a calculated one from the Open Quantum Materials Database", "space_group": "Cmmm", "cell": {"a": 3.041, "b": 11.282, "c": 3.301}, "sites": [["Ti", "4i", 0, 0.1425, 0], ["Ga", "2c", 0.5, 0, 0.5], ["B", "4j", 0, 0.2875, 0.5]]}}, "notes_on_the_results": {"notes": ["The formation energy is relative to ω-Ti (lower in r²SCAN than its usual form), α-Ga and α-rhombohedral B.", "No lower state came from starting with parallel spins."]}, "run_times": {"relaxation_and_ground_state": ["The learned potential PET-MAD, first guess at the structure, which DFT may not use (5 atoms): 8 s on 4 vCPUs (AMD EPYC).", "r²SCAN single point, 5 runs (5 atoms): from 4 s (576 k-points, light settings) to 7 s (1,728 k-points) on 4 vCPUs (Intel Xeon), summing to 28 s.", "r²SCAN relaxation (5 atoms, 672 k-points, 6 steps): 10 s on 4 vCPUs (Intel Xeon).", "r²SCAN single point with band energies (5 atoms, 864 k-points, bands at 600 k-points): 10 s on 4 vCPUs (Intel Xeon).", "Together these used 3.7 vCPU-minutes."]}}